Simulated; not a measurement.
{"series": "MoO(acac)2* → Mo(acac)2* + O* (acac is acetylacetonate, C5H7O2), on the clean faces of conductors", "what_changes": "the face", "about": "These values are gathered from the members' own records, and the series may have further members that aren't given here. A pair of members is compared in the methods that have both. The methods disagree on it if two put it in opposite orders, each by more than any stated margin, and it's otherwise too close to tell if one is within that margin. Signs are counted likewise. A percentage is null where the mean size is within the margin. Agreement between methods doesn't show that they're right.", "quantities": [{"quantity": "the reaction's energy, in eV", "methods_and_checks": ["Plane-wave PAW DFT. rev-vdW-DF2 made the structures and vibrations, from starts that learned potentials proposed, and r²SCAN+rVV10, optB88-vdW and RPBE are single points on those structures. optB88-vdW is close kin to rev-vdW-DF2, so their agreement shows little, and RPBE has no dispersion, so it binds large fragments too weakly. A star marks what is adsorbed. Each fragment is alone in its cell on a clean face, where a film that grows is crowded and rough. Energies are electronic, with no zero-point energy unless they say so. Against 9 binding energies of H, O and small molecules on Ru, Rh and Ir, derived from measurements, the mean absolute error was 0.33 eV (29% of the mean size) in rev-vdW-DF2, 0.49 (43%) in r²SCAN+rVV10, 0.33 (29%) in optB88-vdW and 0.29 (25%) in RPBE. In rev-vdW-DF2, all of them were too strong. RPBE's error is mostly that of NH₃ and two alkanes, which it binds too weakly or not at all. In rev-vdW-DF2, 7 differences between them of over 0.2 eV (0.61 on average) were 25% off, and 100% had the right sign. So rev-vdW-DF2 missed our pass mark (0.2 eV and 25%, with differences under 50% off and 85% right in sign). Trends between faces are barely tested. No measured case had a halogen, a precursor or a large ligand, or was on Mo or a compound. In all 26 whole reactions that were checked against tabulated enthalpies (of metal halides, carbonyls and RuO₄), all four methods put the way from the gaseous precursor to the film too far uphill, by a mean 1.6 to 1.9 eV a molecule (47% to 57% of the mean size). Their spread doesn't show this error, and how it's shared among the steps is unknown."], "members": [{"member": "Mo(110)", "rev-vdW-DF2": -0.86, "r²SCAN+rVV10": -0.97, "optB88-vdW": -0.74, "RPBE": -0.68}, {"member": "Mo(111)", "rev-vdW-DF2": -0.01, "r²SCAN+rVV10": 0.03, "optB88-vdW": 0.04, "RPBE": 0.02}, {"member": "Mo(321)", "rev-vdW-DF2": -0.57, "r²SCAN+rVV10": -0.54, "optB88-vdW": -0.68, "RPBE": -0.83}], "agreement": {"margin": 0.05, "all methods but RPBE": {"on_each_member's_sign": {"agree": 2, "disagree": 0, "too_close_to_tell": 1}, "on_each_pair's_order": {"agree": 3, "disagree": 0}}, "all methods": {"on_each_member's_sign": {"agree": 2, "disagree": 0, "too_close_to_tell": 1}, "on_each_pair's_order": {"agree": 2, "disagree": 1}}, "r²SCAN+rVV10 against rev-vdW-DF2": {"on_each_member's_sign": {"agree": 2, "disagree": 0, "too_close_to_tell": 1}, "on_each_pair's_order": {"agree": 3, "disagree": 0}, "mean_difference": -0.0133, "mean_absolute_difference_as_percent_of_the_mean_size": 12.5, "mean_absolute_difference_in_changes_between_members_as_percent_of_their_mean_size": 17.6}, "optB88-vdW against rev-vdW-DF2": {"on_each_member's_sign": {"agree": 2, "disagree": 0, "too_close_to_tell": 1}, "on_each_pair's_order": {"agree": 3, "disagree": 0}, "mean_difference": 0.02, "mean_absolute_difference_as_percent_of_the_mean_size": 19.4, "mean_absolute_difference_in_changes_between_members_as_percent_of_their_mean_size": 27.1}, "RPBE against rev-vdW-DF2": {"on_each_member's_sign": {"agree": 2, "disagree": 0, "too_close_to_tell": 1}, "on_each_pair's_order": {"agree": 2, "disagree": 1}, "mean_difference": -0.0167, "mean_absolute_difference_as_percent_of_the_mean_size": 32.6, "mean_absolute_difference_in_changes_between_members_as_percent_of_their_mean_size": 51.8}}}, {"quantity": "the barrier, as the rise from the reactants to the highest of them, the top and the products, in eV", "methods_and_checks": ["Plane-wave PAW DFT. rev-vdW-DF2 made the structures and vibrations, from starts that learned potentials proposed, and r²SCAN+rVV10, optB88-vdW and RPBE are single points on those structures. optB88-vdW is close kin to rev-vdW-DF2, so their agreement shows little, and RPBE has no dispersion, so it binds large fragments too weakly. A star marks what is adsorbed. Each fragment is alone in its cell on a clean face, where a film that grows is crowded and rough. Energies are electronic, with no zero-point energy unless they say so. Against 15 barriers of small molecules on Ru, Rh, Ir and NiAl, derived from measurements (three are those of functionals that match molecular beams, one of them RPBE), the mean absolute error was 0.41 eV (46% of the mean size) in rev-vdW-DF2, 0.50 (55%) in r²SCAN+rVV10, 0.35 (39%) in optB88-vdW and 0.16 (18%) in RPBE. On average rev-vdW-DF2 put the 7 from the gas 0.56 eV (77%) too low, the 5 splittings on the surface 0.29 eV (31%) too low and the 3 recombinations 0.28 eV (22%) too high. In rev-vdW-DF2, 29 differences between them of over 0.2 eV (0.87 on average) were 58% off, and 86% had the right sign. So rev-vdW-DF2 missed our pass mark (0.2 eV and 25%, with differences under 50% off and 85% right in sign). RPBE met it. Trends between faces are barely tested. No measured case had a halogen, a precursor or a large ligand, or was on Mo or a silicide. In all 26 whole reactions that were checked against tabulated enthalpies (of metal halides, carbonyls and RuO₄), all four methods put the way from the gaseous precursor to the film too far uphill, by a mean 1.6 to 1.9 eV a molecule (47% to 57% of the mean size). Their spread doesn't show this error, and how it's shared among the steps is unknown."], "members": [{"member": "Mo(110)", "rev-vdW-DF2": 0.81, "r²SCAN+rVV10": 0.79, "optB88-vdW": 0.88, "RPBE": 0.84}, {"member": "Mo(111)", "rev-vdW-DF2": 0.65, "r²SCAN+rVV10": 0.74, "optB88-vdW": 0.69, "RPBE": 0.62}, {"member": "Mo(321)", "rev-vdW-DF2": 0.48, "r²SCAN+rVV10": 0.51, "optB88-vdW": 0.44, "RPBE": 0.28}], "agreement": {"margin": 0.05, "all methods but RPBE": {"on_each_member's_sign": {"agree": 3, "disagree": 0}, "on_each_pair's_order": {"agree": 2, "disagree": 0, "too_close_to_tell": 1}}, "all methods": {"on_each_member's_sign": {"agree": 3, "disagree": 0}, "on_each_pair's_order": {"agree": 2, "disagree": 0, "too_close_to_tell": 1}}, "r²SCAN+rVV10 against rev-vdW-DF2": {"on_each_member's_sign": {"agree": 3, "disagree": 0}, "on_each_pair's_order": {"agree": 2, "disagree": 0, "too_close_to_tell": 1}, "mean_difference": 0.0333, "mean_absolute_difference_as_percent_of_the_mean_size": 7.2, "mean_absolute_difference_in_changes_between_members_as_percent_of_their_mean_size": 33.3}, "optB88-vdW against rev-vdW-DF2": {"on_each_member's_sign": {"agree": 3, "disagree": 0}, "on_each_pair's_order": {"agree": 3, "disagree": 0}, "mean_difference": 0.0233, "mean_absolute_difference_as_percent_of_the_mean_size": 7.7, "mean_absolute_difference_in_changes_between_members_as_percent_of_their_mean_size": 33.3}, "RPBE against rev-vdW-DF2": {"on_each_member's_sign": {"agree": 3, "disagree": 0}, "on_each_pair's_order": {"agree": 3, "disagree": 0}, "mean_difference": -0.0667, "mean_absolute_difference_as_percent_of_the_mean_size": 13.4, "mean_absolute_difference_in_changes_between_members_as_percent_of_their_mean_size": 69.7}}}]}